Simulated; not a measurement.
{"step": "MoO2(NH3)* → MoO2(NH2)* + H*", "face": "β-Mo₂N(001)", "about": "Part of a network of reactions for the thermal atomic layer deposition of Mo2N on itself. The slab was cut from the crystal at rev-vdW-DF2's lattice (a = 4.244, c = 7.987 Å), and is 10.3 Å thick, with its lowest 67% of atoms held and Mo and N outermost. In rev-vdW-DF2 it had the lowest surface energy of 12 endings with the film's own formula, of 8 low-index faces that aren't polar, each in its smallest cell. In rev-vdW-DF2's tests of this slab with Cl, CO and an adatom, a finer k-mesh than the energies' moved an energy of adsorption by up to 0.03 eV (1.3%), a wider cell (where the site was the same) by 0.01 eV (0.4%), and more held layers by 0.01 eV (0.6%), where the percentages are of those energies' mean size. In rev-vdW-DF2 3.5% of the bulk crystal's phonon modes are imaginary, down to 125i cm⁻¹, so it may distort, though this slab didn't. By that functional's static energies this ending would take up more N wherever the film is stable, so a lone fragment here binds to a face that would probably be partly covered. Vibrations are taken on a rigid slab, so by the reduced mass the stretch of a bond to one of its N, other than H's, can be a quarter or more too low. The film is taken to be this form of the crystal, though it may grow in another, or be amorphous.", "method": "Plane-wave PAW DFT in our DFT code. rev-vdW-DF2 made the structures and vibrations, from starts that learned potentials proposed, and r²SCAN+rVV10, optB88-vdW and RPBE are single points on those structures. optB88-vdW is close kin to rev-vdW-DF2, so their agreement shows little, and RPBE has no dispersion, so it binds large fragments too weakly. A star marks what is adsorbed. Each fragment is alone in its cell on a clean face, where a film that grows is crowded and rough. Energies are electronic, with no zero-point energy unless they say so. The slab is Mo72N36, with its lowest 72 atoms held, in a cell of 1.08 nm² by 27.5 Å, with a dipole correction. Its k-mesh is 2×2 shifted for structures and 3×3 shifted for energies, which are extrapolated from a Gaussian smearing of 0.2 eV. Each energy had a search for lower electronic states. rev-vdW-DF2's also tested for a magnet, and the other methods have spin only where it found one. Wavenumbers are with the slab held still, so by the reduced mass the stretch of a bond to one of its atoms is too low, by up to about half where that atom is much the lighter. Reactants and products are each at their lowest found, and apart, from runs that aren't among those timed here. Atoms count as bonded within 1.22 times the sum of their covalent radii plus 0.1 Å, and hollows of different stacking aren't told apart.", "search": "The learned potential PET-MAD began 18 scans and 40 guesses with the bonds half made, and refined the lowest, which it also tried at 24 other places. Another learned potential climbed from 32 copies of the lowest tops. DFT tried 1 of the lowest paths, and a lower one may exist. Moves between sites and conformers are taken to be faster than the step. One calculator jumped between all these structures, which is the likely cause of any warning on its trajectory's energy.", "known_errors": ["Against 15 barriers of small molecules on Ru, Rh, Ir and NiAl, derived from measurements (three are those of functionals that match molecular beams, one of them RPBE), the mean absolute error was 0.41 eV (46% of the mean size) in rev-vdW-DF2, 0.50 (55%) in r²SCAN+rVV10, 0.35 (39%) in optB88-vdW and 0.16 (18%) in RPBE. On average rev-vdW-DF2 put the 7 from the gas 0.56 eV (77%) too low, the 5 splittings on the surface 0.29 eV (31%) too low and the 3 recombinations 0.28 eV (22%) too high. In rev-vdW-DF2, 29 differences between them of over 0.2 eV (0.87 on average) were 58% off, and 86% had the right sign. So rev-vdW-DF2 missed our pass mark (0.2 eV and 25%, with differences under 50% off and 85% right in sign). RPBE met it. Trends between faces are barely tested. No measured case had a halogen, a precursor or a large ligand, or was on Mo or a silicide.", "In all 26 whole reactions that were checked against tabulated enthalpies (of metal halides, carbonyls and RuO₄), all four methods put the way from the gaseous precursor to the film too far uphill, by a mean 1.6 to 1.9 eV a molecule (47% to 57% of the mean size). Their spread doesn't show this error, and how it's shared among the steps is unknown.", "A random 162 steps were searched again on PET-MAD alone, about three times as hard and from another seed. In rev-vdW-DF2 its top was over 0.1 eV lower (about 14% of a typical barrier) in 24, and that much higher in 11. Only 10 of the lower ones were converged saddles that lead to the products, and those were at most 0.5 eV lower.", "As a test of the program alone, VASP made r²SCAN+rVV10 single points on the same structures for 1099 steps of smaller fragments without spin. Its barriers differed from our DFT code's by a mean 0.004 eV (0.6% of their mean size), and by at most 0.03."], "outcome": "The top is a saddle that was converged on DFT's forces, with a negative curvature along its mode. DFT relaxations from its two sides gave the structures before and after it. Those could stop at 0.05 eV/Å, so either may be a shelf and no true minimum.", "top_above_the_reactants_eV": {"rev-vdW-DF2": 1.3, "r²SCAN+rVV10": 1.46, "optB88-vdW": 1.31, "RPBE": 1.53, "range": "0.23 eV, 16% of their mean size (0.16 eV without RPBE)"}, "reaction_energy_eV": {"rev-vdW-DF2": -0.36, "r²SCAN+rVV10": -0.3, "optB88-vdW": -0.35, "RPBE": -0.11, "range": "0.25 eV, 89% of their mean size (0.06 eV without RPBE)", "signs": "agree"}, "rates": {"about": "By transition-state theory, at kT/h over the highest in free energy of the top and the two sides, with no tunnelling, diffusion or count of equivalent paths. Where two fragments meet, a constant is per site, and is to be multiplied by both coverages. The adsorbate's atoms vibrate harmonically on a rigid slab, with imaginary modes and those under 50 cm⁻¹ raised to that, which understates the entropy of what is loosely bound.", "°C": [200, 300, 400], "forward": {"rev-vdW-DF2_zero_point_change_to_the_top_eV": -0.17, "rev-vdW-DF2_prefactor_over_the_top_at_300_°C_per_s": "5.5e+11", "log10_rate_constant_per_s": {"rev-vdW-DF2": [-0.3, 1.8, 3.3], "r²SCAN+rVV10": [-2.0, 0.4, 2.1], "optB88-vdW": [-0.5, 1.7, 3.2], "RPBE": [-2.8, -0.3, 1.5], "range": [2.5, 2.1, 1.8], "range_without_RPBE": [1.7, 1.4, 1.2]}}, "backward": {"rev-vdW-DF2_zero_point_change_to_the_top_eV": 0.01, "rev-vdW-DF2_prefactor_over_the_top_at_300_°C_per_s": "1.4e+13", "log10_rate_constant_per_s": {"rev-vdW-DF2": [-4.8, -1.6, 0.6], "r²SCAN+rVV10": [-5.8, -2.5, -0.1], "optB88-vdW": [-4.8, -1.6, 0.6], "RPBE": [-4.6, -1.5, 0.7], "range": [1.2, 1.0, 0.8], "range_without_RPBE": [1.0, 0.9, 0.7]}}}, "in_rev-vdW-DF2": {"apart": {"MoO2(NH3)*": "Mo to 4 Mo; O to 1 Mo (×2)", "MoO2(NH2)*": "Mo to 4 Mo; N to 1 Mo; O to 1 Mo (×2)", "H*": "H to 4 Mo"}, "along_the_path": {"before": {"eV_against_the_top_on_the_structures_mesh": -0.5, "parting_N2–H5_Å": 1.03, "bonded": "Mo to 4 Mo; O to 1 Mo (×2)"}, "top": {"eV_against_the_top_on_the_structures_mesh": 0.0, "parting_N2–H5_Å": 1.36, "bonded": "Mo to 4 Mo; N to 1 Mo; H to 1 Mo; O to 1 Mo (×2)"}, "after": {"eV_against_the_top_on_the_structures_mesh": -1.58, "parting_N2–H5_Å": 3.08, "bonded": "Mo to 4 Mo; N to 1 Mo; H to 4 Mo; O to 1 Mo (×2)"}}, "at_the_top": {"bonds_to_the_slab_Å": {"Mo1–Mo(s)": [2.71, 2.74, 2.89, 2.89], "N2–Mo(s)": [2.34], "H5–Mo(s)": [1.88], "O6–Mo(s)": [2.04], "O7–Mo(s)": [2.0]}, "own_bonds_Å": {"Mo1–N2": 2.23, "N2–H3": 1.03, "N2–H4": 1.03, "Mo1–O6": 1.83, "Mo1–O7": 1.84}, "bader_charge_e": -0.94, "bader_charges_e": {"Mo1": 1.29, "N2": -1.1, "H3": 0.38, "H4": 0.38, "H5": 0.04, "O6": -0.98, "O7": -0.94}, "work_function_eV": {"clean": 4.15, "with_it": 3.91}, "d_band_centre_of_the_bonded_atoms_when_clean_eV": -0.3, "largest_move_of_a_slab_atom_Å": 0.13, "wavenumbers_cm-1": "1148i 108 116 125 182 213 286 294 390 407 435 456 594 666 720 919 1114 1453 1516 3310 3407", "structure_Å": "Mo1 0.00 0.00 1.67; N2 1.31 -1.75 2.13; H3 2.06 -1.44 2.77; H4 0.81 -2.53 2.56; H5 2.12 -2.50 1.34; O6 -1.45 1.10 1.86; O7 1.42 1.16 1.75; Mo(s) 1.47 1.31 -0.24; Mo(s) -1.46 -1.58 -0.27; Mo(s) -1.51 1.29 -0.17; Mo(s) 1.43 -1.68 -0.20"}}, "run_times": ["a search for a fragment's poses with the learned potential PET-MAD (115 atoms): 896 s on 16 vCPUs (Intel Xeon).", "a search for a step's saddles with the learned potential PET-MAD (115 atoms): 2,210 s on 16 vCPUs (AMD EPYC).", "rev-vdW-DF2 search for a saddle and its ends in our DFT code, with the learned potential PET-MAD choosing the steps (115 atoms): 2,198 s on 16 vCPUs (Intel Xeon).", "rev-vdW-DF2 relaxation of a slab in our DFT code (108 atoms): 56 s on 16 vCPUs (AMD EPYC).", "rev-vdW-DF2 single point on a slab in our DFT code, with a search for lower electronic states, 3 runs (108 to 115 atoms): 31 to 1,676 s each on 16 vCPUs (AMD EPYC, Intel Xeon).", "r²SCAN+rVV10 single point on a slab in our DFT code, with a search for lower electronic states, 2 runs (108 to 115 atoms): 205 to 227 s each on 16 vCPUs (AMD EPYC).", "optB88-vdW single point on a slab in our DFT code, with a search for lower electronic states, 2 runs (108 to 115 atoms): 54 to 95 s each on 16 vCPUs (AMD EPYC, Intel Xeon).", "RPBE single point on a slab in our DFT code, with a search for lower electronic states, 2 runs (108 to 115 atoms): 122 to 196 s each on 16 vCPUs (Intel Xeon).", "searches for saddles and their ends with a learned potential, and not DFT (115 atoms): 18 s on one shared H100.", "rev-vdW-DF2 force constants of an adsorbate by finite differences in our DFT code, 2 runs (115 atoms): 361 to 1,050 s each on 16 vCPUs (AMD EPYC, Intel Xeon)."]}